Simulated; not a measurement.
{"formula": "Ti10Ge3As3", "space_group": "P-62m", "property": "relaxed structure and formation energy", "method": {"name": "r²SCAN", "program": "dft", "known_error": "On alloys and other crystals with few anions or none in our tests, it missed measured formation enthalpies by 0.05 eV per atom and volumes by 1.5% on average. Its competing phases and elements may have used any of our builds. Put on one zero, their energies agreed within 0.13 meV per atom in nine of ten, but about one magnetic run in fifty ended in another state."}, "notes": ["A learned potential took the relaxation's first steps, and DFT finished it. No distortion of lower symmetry was looked for, except any that an order of spins or orbitals brings, so the crystal may be unstable against one.", "The hull is built from a list of measured and predicted phases of these elements, in the same method. Most of those were relaxed by a learned potential and then loosely by DFT, which in a few left the potential's cell as it was.", "In our tests the cohesive energies of 22 transition metals missed by 0.4 eV per atom on average, and a compound carries its elements' errors in proportion.", "The states at the Fermi level are averaged over about 0.1 eV.", "A label such as Ti1 counts that element's sites, in the structure's order.", "The formation energy is relative to ω-Ti (lower in r²SCAN than its usual form), diamond Ge and black As (not its usual form).", "Our list of phases has no other structure of this formula, so none was compared."], "structure": {"cell": {"a": 7.533, "c": 5.175}, "sites": [["Ti", "3f", 0.2555, 0, 0], ["Ti", "3g", 0.7465, 0, 0.5], ["Ti", "4h", "1/3", "2/3", 0.2495], ["Ge", "3f", 0.6148, 0, 0], ["As", "3g", 0.3866, 0, 0.5]], "relaxed_in": "r²SCAN", "before_relaxation": {"source": "a calculated one from the Alexandria database", "space_group": "P-62m", "cell": {"a": 7.563, "c": 5.198}, "sites": [["Ti", "3f", 0.255, 0, 0], ["Ti", "3g", 0.7476, 0, 0.5], ["Ti", "4h", "1/3", "2/3", 0.2495], ["Ge", "3f", 0.614, 0, 0], ["As", "3g", 0.3873, 0, 0.5]]}}, "values": {"formation_energy_eV_per_atom": -0.862, "energy_above_hull_meV_per_atom": 14, "cohesive_energy_eV_per_atom": 5.06, "band_gap_eV": 0.0, "states_at_fermi_level_per_eV_per_atom": 0.68, "unenhanced_sommerfeld_coefficient_mJ_per_K2_per_mol_of_atoms": 1.59, "density_g_per_cm3": 6.01, "volume_Å3_per_atom": 15.9, "magnetic_order": "none", "dimensions_of_bonding": 3, "is_polar": false, "nearest_neighbours_Å": {"Ti–As": 2.56, "Ti–Ge": 2.56, "Ti–Ti": 2.58}, "neighbours": {"Ti1": "3 Ge (2 at 2.56 and 1 at 2.71 Å), 2 As at 2.77 Å and 10 Ti (4 at 3.13, 4 at 3.22 and 2 at 3.33 Å)", "Ti2": "3 As (2 at 2.56 and 1 at 2.71 Å), 2 Ge at 2.77 Å and 10 Ti (4 at 3.14, 4 at 3.22 and 2 at 3.31 Å)", "Ti3": "8 Ti (2 at 2.58 to 2.59 and 6 at 3.13 to 3.14 Å), 3 As at 2.67 Å and 3 Ge at 2.67 Å", "Ge": "9 Ti at 2.56 to 2.77 Å", "As": "9 Ti at 2.56 to 2.77 Å"}, "lowest_mixture_of_other_formulas": [{"formula": "Ti5Ge3", "space_group": "P6_3/mcm", "share_of_atoms": 0.5, "formation_energy_eV_per_atom": -0.75, "structure_is_from": "the Materials Project"}, {"formula": "Ti12As7", "space_group": "P-6", "share_of_atoms": 0.396, "formation_energy_eV_per_atom": -0.997, "structure_is_from": "our own calculations"}, {"formula": "Ti3As2", "space_group": "Pnma", "share_of_atoms": 0.104, "formation_energy_eV_per_atom": -1.021, "structure_is_by_analogy": true}], "energy_above_that_mixture_meV_per_atom": 14}, "notes_on_the_results": {"notes": ["Through its 2 As, Ti1 shares corners with 16 Ti (Ti–As–Ti 70 to 138°). Through its 3 As, Ti2 shares edges with 4 Ti, and corners with 16 Ti (Ti–As–Ti 74 to 140°). Through its 3 As, Ti3 shares a face with 1 Ti, edges with 3 Ti, and corners with 15 Ti (Ti–As–Ti 70 to 143°). That count leaves out Ge.", "The relaxed crystal is itself among the listed phases, one from Alexandria.", "No lower state came from starting with parallel or opposed spins. The first, coarse run had moments, which died in the relaxation."]}, "run_times": {"relaxation_and_ground_state": ["The learned potential PET-MAD, first guess at the structure, which DFT may not use (16 atoms): 10 s on 4 vCPUs (AMD EPYC).", "r²SCAN single point, 9 runs: from 13 s (16 atoms, 175 k-points, light settings) to 2.5 min (32 atoms, 100 k-points, spin-polarised, light settings) on 4 vCPUs, summing to 7.2 min.", "r²SCAN single point, 4 runs: from 18 s (16 atoms, 490 k-points) to 88 s (32 atoms, 126 k-points, spin-polarised, light settings) on 16 vCPUs, summing to 3.0 min.", "r²SCAN relaxation, 2 runs (16 atoms, 175 k-points, spin-polarised, 5 steps): 76 to 88 s each on 4 vCPUs (Intel Xeon 6975P-C).", "r²SCAN single point with band energies (16 atoms, 216 k-points, bands at 104 k-points): 52 s on 4 vCPUs (Intel Xeon 6975P-C).", "Together these used 92 vCPU-minutes."]}}